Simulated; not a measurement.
{"formula": "KSr2YBr8", "space_group": "P2/m", "property": "spin–orbit splittings at the band edges", "method": {"name": "r²SCAN with spin–orbit coupling", "program": "dft", "known_error": "In our tests on 11 semiconductors with no atom heavier than tellurium, r²SCAN's split-off energies were typically 5% under the measured ones (in Carrier and Wei, arXiv:cond-mat/0403409), while its gaps are usually too narrow, and its spin splittings have had only one test against measurement (Sakano et al., arXiv:1205.3005)."}, "notes": ["The bands, and so the gap, were made self-consistent with spin–orbit coupling, with no atom moved.", "The crystal has an inversion, which with time reversal keeps every level twofold, so no band's spins are split.", "Coordinates of k are in the reciprocal axes of the conventional cell.", "The remaining notes are on the crystal's structure and ground state.", "The gap of a halide in r²SCAN+rVV10 is typically 25 to 35% too narrow, by our tests."], "caution": "Some of these results are doubtful; see the notes after them.", "structure": {"cell": {"a": 6.713, "b": 9.208, "c": 7.043, "beta": 89.88}, "sites": [["K", "1a", 0, 0, 0], ["Sr", "2l", 0.5, 0.2488, 0.5], ["Y", "1b", 0, 0.5, 0], ["Br", "2m", 0.2538, 0, 0.6326], ["Br", "2n", 0.2392, 0.5, 0.6647], ["Br", "4o", 0.243, 0.2833, 0.1465]], "relaxed_in": "r²SCAN+rVV10", "starting_structure": "a calculated one from the Alexandria database"}, "values": {"r²SCAN_gap_without_the_coupling_eV": 4.57, "r²SCAN_gap_with_the_coupling_eV": 4.48, "valence_top_at": "Γ", "conduction_bottom_at": "zone-boundary point k = (0, 0, 0.5)", "valence_spin_splitting_meV": 0, "valence_spin_splitting_coefficient_α_eV_Å": 0, "conduction_spin_splitting_meV": 0, "conduction_spin_splitting_coefficient_α_eV_Å": 0}, "ground_state": {"method": "r²SCAN+rVV10", "program": "dft", "energy_above_hull_meV_per_atom": 61, "magnetic_order": "none"}, "notes_on_the_results": {"notes": ["Without the coupling, the conduction edge at the zone-boundary point k = (0, 0, 0.5) has three levels within 169 meV. With it, the second pair of levels there lies 35 meV higher than the first, and the third 195 meV higher. The closest fit to one threefold level has a split-off energy of 63 meV. That doesn't count as a value, since unrelated levels can fit an energy so far under their spread by chance.", "Without the coupling, the valence edge isn't a threefold level that lies clear of the other bands, so it gets no split-off energy."]}, "run_times": {"this_property": ["r²SCAN single point, 2 runs (12 atoms): 21 s (24 k-points) and 47 s (96 k-points) on 4 vCPUs (Intel Xeon).", "r²SCAN single point with band energies, 2 runs (12 atoms, 24 k-points): 8 s (bands at 51 k-points) and 9 s (bands at 64 k-points) on 16 vCPUs (Intel Xeon).", "r²SCAN single point with band energies (12 atoms, 24 k-points, bands at 10 k-points): 10 s on 4 vCPUs (Intel Xeon).", "r²SCAN+SOC single point with band energies (12 atoms, 24 k-points, with a search for the band edges over many further k-points): 11 s on 16 vCPUs (AMD EPYC).", "Together these used 13 vCPU-minutes."]}}